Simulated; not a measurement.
{"series": "Selective deposition: a molecule's loss from a layer of Si(nPr)Cl₃ [trichloro(propyl)silane] on each surface, by H₂O [water]", "what_changes": "the surface", "about": "These values are gathered from the members' own records, and the series may have further members that aren't given here. A pair of members is compared in the methods that have both. The methods disagree on it if two put it in opposite orders, each by more than any stated margin, and it's otherwise too close to tell if one is within that margin. Signs are counted likewise. A percentage is null where the mean size is within the margin. Agreement between methods doesn't show that they're right.", "quantities": [{"quantity": "the energy of the fastest reaction's top, from the reactants, in eV", "methods_and_checks": ["Each member is the first loss from one small, full layer, of a molecule from its better-held half (or of the nearest pairs, for a disulfide). A molecule's going back as it came is left out of the losses by heat. Which sorts were searched depends on what lies near those molecules, such as a proton of the face's, so a difference between members may be their packings' doing. A lower path, or another reaction altogether, may exist. Plane-wave PAW DFT on slabs in the DFT code. Learned potentials proposed the structures, r²SCAN+rVV10 converged them, and any other method is a single point on those. Energies have no zero-point terms. The fastest of the searched reactions is taken for each member, by transition-state theory at 250 °C and 10 Pa, so its sort can change along the series. No rate can exceed the gas's collisions with a site. A star marks what is bound to the surface, and an amorphous face is one small patch, whose sites may not be typical. A product can fall back until its by-product leaves, or until a further step uses it up, which is assumed to take a second. An H atom that splits off an arriving molecule on a metal is assumed not to return. This method's transition states missed our check against measurements: r²SCAN+rVV10 put 18 of 19, mostly of small molecules on silicon and metals, lower against the gas than experiments do, and was off by 0.38 eV on average (76% of their mean size, or 3.7 decades in a rate at 250 °C), and rev-vdW-DF2 by 0.30 eV (59%). A second check judged r²SCAN+rVV10's mean errors by pass marks that we fixed beforehand. Its measurements are mostly of small molecules, and its desorptions mostly of weakly bound ones, near 200 K. The 55 free-energy barriers to desorption from metals were 22% off, mostly too high, which passes, but is no better than guessing one value for all (rev-vdW-DF2 was 30% off, mostly too low, and misses). Without Au and Ag r²SCAN+rVV10's error is 32%, which would miss. The 31 on bare oxides and graphite were 18% off, which passes (rev-vdW-DF2 was 29% off, and misses). The 20 prefactors of desorption were 1.5 decades off, mostly too high, which only just passes, but is no better than guessing one value for all. The 16 free-energy barriers to a first reaction on metals were 26% off, mostly too low, which misses (rev-vdW-DF2 was 26% off, mostly too low, and misses). The 14 free-energy barriers to a layer's decomposition on metals were 51% off, mostly too high, which misses, and is no better than guessing one value for all (rev-vdW-DF2 was 50% off, and misses). The worst was four times too high, in a perfect layer that left its fragments no free site, and 3 more layers gave no value. The 10 chances that a precursor reacts at a collision were 4.2 decades off, too high in 8, which misses, and is no better than guessing one value for all (rev-vdW-DF2 was 4.0 decades off, too high in 8, and misses). About half of those references are our estimates from the dose that saturates a face, whereas the calculation is for its best site. The 12 chances that H₂ or CH₄ reacts at a collision with a metal were 1.6 decades off, too high in 12, which passes (rev-vdW-DF2 was 1.0 decades off, too high in 10, and passes). The 43 full layers' densities were 27% off, which misses. On metals the outcome was right for 42 of 43 molecules that react on heating, and 18 of 27 that leave whole, which misses. Another 5 of its slowest cases hadn't ended. No rate was checked for a precursor of Mo, Ru or Hf, on a native oxide, or for any precursor on a layer. These are calculated steps on ideal slabs, and no forecast of whether or where a film grows, even where the methods agree. A rule that we built on such steps called 22 of 50 published cases of selective deposition rightly (44%), where always saying “no selectivity” gets 25."], "members": [{"member": "amorphous HfO₂ with 6.7 OH per nm²", "note": "C₃H₇Cl₂OSi* + H₂O → C₃H₈Cl₂OSi + OH*. In r²SCAN+rVV10 its products lie 0.70 eV above that top, which can matter more to its rate. The layer is crowded, in that its weakest molecule gains 0.5 eV less than a lone one in r²SCAN+rVV10. Any one molecule's loss can relieve that, so a fast loss may only thin the layer.", "r²SCAN+rVV10": 0.24, "rev-vdW-DF2": 0.29, "optB88-vdW": 0.26, "HSE06-D3(BJ)": 0.33, "ωB97M-V": 0.39}, {"member": "amorphous Si₃N₄ with 4.3 NH₂ and 4.3 NH per nm²", "note": "C₃H₇Cl₂Si* + H₂O → C₃H₈Cl₂OSi + H*. A stretch of its way has no located saddle, and a higher one may lie there. The layer is crowded, in that its weakest molecule gains 0.6 eV less than a lone one in r²SCAN+rVV10. Any one molecule's loss can relieve that, so a fast loss may only thin the layer.", "r²SCAN+rVV10": 0.76, "rev-vdW-DF2": 0.8, "optB88-vdW": 0.82, "HSE06-D3(BJ)": 0.91, "ωB97M-V": 0.92}, {"member": "bare Cu(111)", "note": "C₃H₇Cl₂Si* + H₂O → C₃H₈Cl₂Si + OH*. Its cell is the wider one. The face has rearranged under the bound molecule, in that 1 of its Cu–Cl bonds parted. The binding includes that, and no barrier to it was searched for. ", "r²SCAN+rVV10": 0.8, "rev-vdW-DF2": 0.93, "optB88-vdW": 0.87}], "agreement": {"margin": 0.03, "all methods": {"on_each_member's_sign": {"agree": 3, "disagree": 0}, "on_each_pair's_order": {"agree": 3, "disagree": 0}}, "rev-vdW-DF2 against r²SCAN+rVV10": {"on_each_member's_sign": {"agree": 3, "disagree": 0}, "on_each_pair's_order": {"agree": 3, "disagree": 0}, "mean_difference": 0.0733, "mean_absolute_difference_as_percent_of_the_mean_size": 12.2, "mean_absolute_difference_in_changes_between_members_as_percent_of_their_mean_size": 16.1}, "optB88-vdW against r²SCAN+rVV10": {"on_each_member's_sign": {"agree": 3, "disagree": 0}, "on_each_pair's_order": {"agree": 3, "disagree": 0}, "mean_difference": 0.05, "mean_absolute_difference_as_percent_of_the_mean_size": 8.3, "mean_absolute_difference_in_changes_between_members_as_percent_of_their_mean_size": 8.9}, "HSE06-D3(BJ) against r²SCAN+rVV10": {"on_each_member's_sign": {"agree": 2, "disagree": 0}, "on_each_pair's_order": {"agree": 1, "disagree": 0}, "mean_difference": 0.12, "mean_absolute_difference_as_percent_of_the_mean_size": 24.0, "mean_absolute_difference_in_changes_between_members_as_percent_of_their_mean_size": 11.5}, "ωB97M-V against r²SCAN+rVV10": {"on_each_member's_sign": {"agree": 2, "disagree": 0}, "on_each_pair's_order": {"agree": 1, "disagree": 0}, "mean_difference": 0.155, "mean_absolute_difference_as_percent_of_the_mean_size": 31.0, "mean_absolute_difference_in_changes_between_members_as_percent_of_their_mean_size": 1.9}}}, {"quantity": "the fastest reaction's barrier from the bound molecule, in eV", "methods_and_checks": ["Each member is the first loss from one small, full layer, of a molecule from its better-held half (or of the nearest pairs, for a disulfide). A molecule's going back as it came is left out of the losses by heat. Which sorts were searched depends on what lies near those molecules, such as a proton of the face's, so a difference between members may be their packings' doing. A lower path, or another reaction altogether, may exist. Plane-wave PAW DFT on slabs in the DFT code. Learned potentials proposed the structures, r²SCAN+rVV10 converged them, and any other method is a single point on those. Energies have no zero-point terms. The fastest of the searched reactions is taken for each member, by transition-state theory at 250 °C and 10 Pa, so its sort can change along the series. No rate can exceed the gas's collisions with a site. A star marks what is bound to the surface, and an amorphous face is one small patch, whose sites may not be typical. A product can fall back until its by-product leaves, or until a further step uses it up, which is assumed to take a second. An H atom that splits off an arriving molecule on a metal is assumed not to return. This method's transition states missed our check against measurements: r²SCAN+rVV10 put 18 of 19, mostly of small molecules on silicon and metals, lower against the gas than experiments do, and was off by 0.38 eV on average (76% of their mean size, or 3.7 decades in a rate at 250 °C), and rev-vdW-DF2 by 0.30 eV (59%). A second check judged r²SCAN+rVV10's mean errors by pass marks that we fixed beforehand. Its measurements are mostly of small molecules, and its desorptions mostly of weakly bound ones, near 200 K. The 55 free-energy barriers to desorption from metals were 22% off, mostly too high, which passes, but is no better than guessing one value for all (rev-vdW-DF2 was 30% off, mostly too low, and misses). Without Au and Ag r²SCAN+rVV10's error is 32%, which would miss. The 31 on bare oxides and graphite were 18% off, which passes (rev-vdW-DF2 was 29% off, and misses). The 20 prefactors of desorption were 1.5 decades off, mostly too high, which only just passes, but is no better than guessing one value for all. The 16 free-energy barriers to a first reaction on metals were 26% off, mostly too low, which misses (rev-vdW-DF2 was 26% off, mostly too low, and misses). The 14 free-energy barriers to a layer's decomposition on metals were 51% off, mostly too high, which misses, and is no better than guessing one value for all (rev-vdW-DF2 was 50% off, and misses). The worst was four times too high, in a perfect layer that left its fragments no free site, and 3 more layers gave no value. The 10 chances that a precursor reacts at a collision were 4.2 decades off, too high in 8, which misses, and is no better than guessing one value for all (rev-vdW-DF2 was 4.0 decades off, too high in 8, and misses). About half of those references are our estimates from the dose that saturates a face, whereas the calculation is for its best site. The 12 chances that H₂ or CH₄ reacts at a collision with a metal were 1.6 decades off, too high in 12, which passes (rev-vdW-DF2 was 1.0 decades off, too high in 10, and passes). The 43 full layers' densities were 27% off, which misses. On metals the outcome was right for 42 of 43 molecules that react on heating, and 18 of 27 that leave whole, which misses. Another 5 of its slowest cases hadn't ended. No rate was checked for a precursor of Mo, Ru or Hf, on a native oxide, or for any precursor on a layer. These are calculated steps on ideal slabs, and no forecast of whether or where a film grows, even where the methods agree. A rule that we built on such steps called 22 of 50 published cases of selective deposition rightly (44%), where always saying “no selectivity” gets 25."], "members": [{"member": "amorphous HfO₂ with 6.7 OH per nm²", "note": "C₃H₇Cl₂OSi* + H₂O → C₃H₈Cl₂OSi + OH*. In r²SCAN+rVV10 its products lie 0.70 eV above that top, which can matter more to its rate. The layer is crowded, in that its weakest molecule gains 0.5 eV less than a lone one in r²SCAN+rVV10. Any one molecule's loss can relieve that, so a fast loss may only thin the layer.", "r²SCAN+rVV10": 1.06, "rev-vdW-DF2": 0.93, "optB88-vdW": 0.97, "HSE06-D3(BJ)": 1.03, "ωB97M-V": 1.19}, {"member": "amorphous Si₃N₄ with 4.3 NH₂ and 4.3 NH per nm²", "note": "C₃H₇Cl₂Si* + H₂O → C₃H₈Cl₂OSi + H*. A stretch of its way has no located saddle, and a higher one may lie there. The layer is crowded, in that its weakest molecule gains 0.6 eV less than a lone one in r²SCAN+rVV10. Any one molecule's loss can relieve that, so a fast loss may only thin the layer.", "r²SCAN+rVV10": 1.14, "rev-vdW-DF2": 1.11, "optB88-vdW": 1.18, "HSE06-D3(BJ)": 1.22, "ωB97M-V": 1.29}, {"member": "bare Cu(111)", "note": "C₃H₇Cl₂Si* + H₂O → C₃H₈Cl₂Si + OH*. Its cell is the wider one. The face has rearranged under the bound molecule, in that 1 of its Cu–Cl bonds parted. The binding includes that, and no barrier to it was searched for. ", "r²SCAN+rVV10": 1.2, "rev-vdW-DF2": 1.23, "optB88-vdW": 1.24}], "agreement": {"margin": 0.03, "all methods": {"on_each_member's_sign": {"agree": 3, "disagree": 0}, "on_each_pair's_order": {"agree": 3, "disagree": 0}}, "rev-vdW-DF2 against r²SCAN+rVV10": {"on_each_member's_sign": {"agree": 3, "disagree": 0}, "on_each_pair's_order": {"agree": 3, "disagree": 0}, "mean_difference": -0.0433, "mean_absolute_difference_as_percent_of_the_mean_size": 5.6, "mean_absolute_difference_in_changes_between_members_as_percent_of_their_mean_size": 114.3}, "optB88-vdW against r²SCAN+rVV10": {"on_each_member's_sign": {"agree": 3, "disagree": 0}, "on_each_pair's_order": {"agree": 3, "disagree": 0}, "mean_difference": -0.00333, "mean_absolute_difference_as_percent_of_the_mean_size": 5.0, "mean_absolute_difference_in_changes_between_members_as_percent_of_their_mean_size": 92.9}, "HSE06-D3(BJ) against r²SCAN+rVV10": {"on_each_member's_sign": {"agree": 2, "disagree": 0}, "on_each_pair's_order": {"agree": 1, "disagree": 0}, "mean_difference": 0.025, "mean_absolute_difference_as_percent_of_the_mean_size": 5.0, "mean_absolute_difference_in_changes_between_members_as_percent_of_their_mean_size": 137.5}, "ωB97M-V against r²SCAN+rVV10": {"on_each_member's_sign": {"agree": 2, "disagree": 0}, "on_each_pair's_order": {"agree": 1, "disagree": 0}, "mean_difference": 0.14, "mean_absolute_difference_as_percent_of_the_mean_size": 12.7, "mean_absolute_difference_in_changes_between_members_as_percent_of_their_mean_size": 25.0}}}, {"quantity": "the fastest reaction's effective free-energy barrier G at 250 °C and 10 Pa, in eV, such that its rate for a site is (kT/h) exp(−G/kT)", "methods_and_checks": ["Each member is the first loss from one small, full layer, of a molecule from its better-held half (or of the nearest pairs, for a disulfide). A molecule's going back as it came is left out of the losses by heat. Which sorts were searched depends on what lies near those molecules, such as a proton of the face's, so a difference between members may be their packings' doing. A lower path, or another reaction altogether, may exist. Plane-wave PAW DFT on slabs in the DFT code. Learned potentials proposed the structures, r²SCAN+rVV10 converged them, and any other method is a single point on those. Energies have no zero-point terms. The fastest of the searched reactions is taken for each member, by transition-state theory at 250 °C and 10 Pa, so its sort can change along the series. No rate can exceed the gas's collisions with a site. A star marks what is bound to the surface, and an amorphous face is one small patch, whose sites may not be typical. A product can fall back until its by-product leaves, or until a further step uses it up, which is assumed to take a second. An H atom that splits off an arriving molecule on a metal is assumed not to return. This method's transition states missed our check against measurements: r²SCAN+rVV10 put 18 of 19, mostly of small molecules on silicon and metals, lower against the gas than experiments do, and was off by 0.38 eV on average (76% of their mean size, or 3.7 decades in a rate at 250 °C), and rev-vdW-DF2 by 0.30 eV (59%). A second check judged r²SCAN+rVV10's mean errors by pass marks that we fixed beforehand. Its measurements are mostly of small molecules, and its desorptions mostly of weakly bound ones, near 200 K. The 55 free-energy barriers to desorption from metals were 22% off, mostly too high, which passes, but is no better than guessing one value for all (rev-vdW-DF2 was 30% off, mostly too low, and misses). Without Au and Ag r²SCAN+rVV10's error is 32%, which would miss. The 31 on bare oxides and graphite were 18% off, which passes (rev-vdW-DF2 was 29% off, and misses). The 20 prefactors of desorption were 1.5 decades off, mostly too high, which only just passes, but is no better than guessing one value for all. The 16 free-energy barriers to a first reaction on metals were 26% off, mostly too low, which misses (rev-vdW-DF2 was 26% off, mostly too low, and misses). The 14 free-energy barriers to a layer's decomposition on metals were 51% off, mostly too high, which misses, and is no better than guessing one value for all (rev-vdW-DF2 was 50% off, and misses). The worst was four times too high, in a perfect layer that left its fragments no free site, and 3 more layers gave no value. The 10 chances that a precursor reacts at a collision were 4.2 decades off, too high in 8, which misses, and is no better than guessing one value for all (rev-vdW-DF2 was 4.0 decades off, too high in 8, and misses). About half of those references are our estimates from the dose that saturates a face, whereas the calculation is for its best site. The 12 chances that H₂ or CH₄ reacts at a collision with a metal were 1.6 decades off, too high in 12, which passes (rev-vdW-DF2 was 1.0 decades off, too high in 10, and passes). The 43 full layers' densities were 27% off, which misses. On metals the outcome was right for 42 of 43 molecules that react on heating, and 18 of 27 that leave whole, which misses. Another 5 of its slowest cases hadn't ended. No rate was checked for a precursor of Mo, Ru or Hf, on a native oxide, or for any precursor on a layer. These are calculated steps on ideal slabs, and no forecast of whether or where a film grows, even where the methods agree. A rule that we built on such steps called 22 of 50 published cases of selective deposition rightly (44%), where always saying “no selectivity” gets 25."], "members": [{"member": "amorphous HfO₂ with 6.7 OH per nm²", "note": "C₃H₇Cl₂OSi* + H₂O → C₃H₈Cl₂OSi + OH*. In r²SCAN+rVV10 its products lie 0.70 eV above that top, which can matter more to its rate. In r²SCAN+rVV10 that rate is 10^-2.1 s⁻¹. The layer is crowded, in that its weakest molecule gains 0.5 eV less than a lone one in r²SCAN+rVV10. Any one molecule's loss can relieve that, so a fast loss may only thin the layer.", "r²SCAN+rVV10": 1.57, "rev-vdW-DF2": 1.61, "optB88-vdW": 1.66, "HSE06-D3(BJ)": 1.71, "ωB97M-V": 1.72}, {"member": "amorphous Si₃N₄ with 4.3 NH₂ and 4.3 NH per nm²", "note": "C₃H₇Cl₂Si* + H₂O → C₃H₈Cl₂OSi + H*. A stretch of its way has no located saddle, and a higher one may lie there. In r²SCAN+rVV10 that rate is 10^-6.5 s⁻¹. The layer is crowded, in that its weakest molecule gains 0.6 eV less than a lone one in r²SCAN+rVV10. Any one molecule's loss can relieve that, so a fast loss may only thin the layer.", "r²SCAN+rVV10": 2.02, "rev-vdW-DF2": 2.07, "optB88-vdW": 2.08, "HSE06-D3(BJ)": 2.18, "ωB97M-V": 2.19}, {"member": "bare Cu(111)", "note": "C₃H₇Cl₂Si* + H₂O → C₃H₈Cl₂Si + OH*. In r²SCAN+rVV10 that rate is 10^-5.8 s⁻¹. Its cell is the wider one. The face has rearranged under the bound molecule, in that 1 of its Cu–Cl bonds parted. The binding includes that, and no barrier to it was searched for. ", "r²SCAN+rVV10": 1.96, "rev-vdW-DF2": 2.09, "optB88-vdW": 2.03}], "agreement": {"margin": 0.05, "all methods": {"on_each_member's_sign": {"agree": 3, "disagree": 0}, "on_each_pair's_order": {"agree": 2, "disagree": 0, "too_close_to_tell": 1}}, "rev-vdW-DF2 against r²SCAN+rVV10": {"on_each_member's_sign": {"agree": 3, "disagree": 0}, "on_each_pair's_order": {"agree": 2, "disagree": 0, "too_close_to_tell": 1}, "mean_difference": 0.0733, "mean_absolute_difference_as_percent_of_the_mean_size": 4.0, "mean_absolute_difference_in_changes_between_members_as_percent_of_their_mean_size": 20.0}, "optB88-vdW against r²SCAN+rVV10": {"on_each_member's_sign": {"agree": 3, "disagree": 0}, "on_each_pair's_order": {"agree": 2, "disagree": 0, "too_close_to_tell": 1}, "mean_difference": 0.0733, "mean_absolute_difference_as_percent_of_the_mean_size": 4.0, "mean_absolute_difference_in_changes_between_members_as_percent_of_their_mean_size": 6.7}, "HSE06-D3(BJ) against r²SCAN+rVV10": {"on_each_member's_sign": {"agree": 2, "disagree": 0}, "on_each_pair's_order": {"agree": 1, "disagree": 0}, "mean_difference": 0.15, "mean_absolute_difference_as_percent_of_the_mean_size": 8.4, "mean_absolute_difference_in_changes_between_members_as_percent_of_their_mean_size": 4.4}, "ωB97M-V against r²SCAN+rVV10": {"on_each_member's_sign": {"agree": 2, "disagree": 0}, "on_each_pair's_order": {"agree": 1, "disagree": 0}, "mean_difference": 0.16, "mean_absolute_difference_as_percent_of_the_mean_size": 8.9, "mean_absolute_difference_in_changes_between_members_as_percent_of_their_mean_size": 4.4}}}]}